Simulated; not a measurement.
{"formula": "K2BaBe2H8", "space_group": "R-3m", "property": "band gap", "method": {"name": "HSE06, without phonons or spin–orbit coupling, but for the values that name the coupling", "program": "dft", "known_error": "In our tests on crystals other than halides to which it gave 4 to 6 eV, HSE06 missed 14 measured band gaps by 0.4 eV on average, nearly always too narrow, and 28 edges of absorption by as much, either way."}, "notes": ["Coordinates of k are in the reciprocal axes of the conventional cell."], "structure": {"cell": {"a": 5.239, "c": 21.865}, "sites": [["K", "6c", 0, 0, 0.2042], ["Ba", "3a", 0, 0, 0], ["Be", "6c", 0, 0, 0.4082], ["H", "6c", 0, 0, 0.3407], ["H", "18h", 0.1509, 0.8491, 0.5702]], "relaxed_in": "r²SCAN", "starting_structure": "a calculated one, made by putting other elements into a structure from the Materials Project or the Crystallography Open Database and relaxing it with the learned potential PET-OMat"}, "values": {"band_gap_eV": 5.13, "gap_type": "indirect", "valence_top_at": "Γ", "conduction_bottom_at": "zone-boundary point k = (0, 0.5, 1)", "least_direct_gap_eV": 5.46, "least_direct_gap_at": "Γ", "band_gap_with_spin_orbit_eV": 5.13}, "ground_state": {"method": "r²SCAN", "program": "dft", "energy_above_hull_meV_per_atom": 13, "band_gap_eV": 4.51, "magnetic_order": "none"}, "notes_on_the_results": {"notes": ["Spin–orbit coupling doesn't change the gap in r²SCAN on this structure, and so is taken not to change HSE06's."]}, "run_times": {"this_property": ["HSE06 single point with band energies (13 atoms, 36 k-points, bands at 3 k-points): 10 s on 16 vCPUs (AMD EPYC).", "r²SCAN+SOC single point with band energies (13 atoms, 108 k-points, with a search for the band edges over many further k-points): 8 s on 16 vCPUs (AMD EPYC).", "Together these used 4.8 vCPU-minutes.", "Of these, the runs added for a study of the band edges with spin–orbit coupling (methods run: r²SCAN+SOC) used 2.1 vCPU-minutes.", "A calculation may also rest on runs that weren't added for it."]}}